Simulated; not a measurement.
{"formula": "MoIr3", "space_group": "P6_3/mmc", "property": "a calculation that gave no result", "of": {"calculation": "a search for hops corrected by DFT", "settings": {"ion": "Ir", "by": "interstitial", "directions": 3}}, "method": {"name": "a search for hops corrected by DFT, for the crystal as relaxed in r²SCAN", "program": "UPET 0.3.1, and the DFT code"}, "structure": {"cell": {"a": 5.502, "c": 4.387}, "sites": [["Mo", "2c", "1/3", "2/3", 0.25], ["Ir", "6h", 0.8336, 0.6672, 0.25]], "relaxed_in": "r²SCAN", "starting_structure": "a measured one from the Crystallography Open Database"}, "ground_state": {"method": "r²SCAN", "program": "dft", "energy_above_hull_meV_per_atom": 0, "magnetic_order": "none"}, "notes_on_the_results": {"notes": ["No barrier is given for interstitial Ir in all three directions, since DFT didn't settle the saddle in 10 steps from the learned potential's structure. The search ran in the learned potential PET-MAD, in a supercell of 48 atoms that repeats every 8.8 Å, with the crystal's lattice held. The interstitial is neutral, since the crystal is a metal. As the potential relaxes it in this supercell, without DFT, the interstitial can rest in several forms. The lowest turned up only along one of the paths, and is a pair of Ir atoms 2.23 Å apart that share one Ir site. Form A, which is 0.08 eV higher, is a pair of Ir atoms 2.22 Å apart that share one Ir site. Form B, which is 0.25 eV higher, is at (0.33, 0.67, 0.01), with 1 Mo at 2.23 Å and 3 Ir at 2.35 Å (1 atom of Mo has moved 1.2 Å). In r²SCAN, form A is the lowest, and the form that turned up along a path is 0.09 eV higher. Energies are counted from the interstitial's lowest form, and the potential's values, in the same supercell, are in brackets. Those values, all of the potential's other figures below and the lengths of the hops come from structures that the potential relaxed and DFT didn't. The potential's figures are counted from its own lowest form, which it puts 0.08 eV below the one that is lowest in r²SCAN. The interstitial's hops calculated in r²SCAN are one from form A to form A, in which 3 atoms move together, by 1.21, 1.21 and 0.91 Å, with its saddle at 0.23 eV (0.25); one from form A to form A, in which the interstitial only turns in place, 2 atoms moving by 1.48 and 1.48 Å, at 0.25 eV (0.41); one from form A to form A, in which 3 atoms move, but not in step, by 1.49, 1.03 and 1.03 Å, at 0.25 eV (0.41); one from form A to form A, in which 3 atoms move together, by 1.03, 1.03 and 0.94 Å, at 0.78 eV (0.21). DFT's steps broke off before they had settled the saddle at 0.78 eV, so that energy is only the last step's, and is no result. The potential's own energies, on structures that it relaxed and DFT didn't, give 0.41 eV in this supercell. Taken as they stand, DFT's give a path in all three directions at 0.78 eV. That figure comes from a run that broke down, so it is no result. In the supercell the potential has 0.51 eV for the saddle that limits its own easiest path, and on the same structures, with no atom moved, a second potential, PET-OMat, has 0.09 eV."]}, "run_times": {"this_calculation": ["The learned potential PET-MAD, relaxations and nudged elastic bands for an interstitial's hops, then single points of the smaller cell in PET-OMat (49 atoms, at least 23 paths, minima and saddles relaxed again with 289 atoms): 3.4 h on 16 vCPUs (AMD EPYC).", "The learned potential PET-MAD, finite-difference Hessian to precondition DFT's steps, 6 runs (49 atoms): 26 to 51 s each on 4 vCPUs, summing to 4.2 min.", "r²SCAN single point, 32 runs (49 atoms, 5×5×5 k-mesh): 1.7 to 4.1 min each on 16 vCPUs (AMD EPYC), summing to 98 min.", "Together these used 81 vCPU-hours."]}}